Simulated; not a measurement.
{"formula": "K4TlF5", "space_group": "I4/m", "property": "refractive index and optical absorption", "method": {"name": "r²SCAN by independent particles, moved to HSE06's gap, without excitons, local fields, phonons or spin–orbit coupling", "program": "dft", "known_error": "In our tests on 54 crystals with direct gaps over 1.2 eV, it missed the refractive index measured below the gap by 3% on average, while Abbe numbers were about a quarter too high, and absorption near the edge was often only half the measured."}, "notes": ["The onsets share the error of HSE06's gap. In our tests on ten halides of Tl or Pb, HSE06 without spin–orbit coupling missed the measured gap by 0.3 eV on average, either way.", "In our tests on five halides of Tl or Pb, HSE06's gap with the coupling was 0.4 to 1.0 eV narrower than the measured one.", "Coordinates of k are in the reciprocal axes of the conventional cell.", "The remaining notes are on the crystal's structure and ground state.", "Without spin–orbit coupling, the gap in r²SCAN of a halide of Tl or Pb is typically about 10% too narrow.", "With spin–orbit coupling a gap in r²SCAN is usually too narrow, so it needn't be nearer the real one than the gap without."], "caution": "Some of these results are doubtful; see the notes after them.", "values": {"refractive_index_at_long_wavelengths": 1.55, "electronic_permittivity": 2.41, "refractive_index_at_589_nm": 1.57, "refractive_index_at_589_nm_by_polarisation": {"across c": 1.57, "along c": 1.58}, "birefringence_at_long_wavelengths": 0.014, "birefringence_at_589_nm": 0.018, "abbe_number": 37, "onset_of_direct_absorption_at_1_per_μm_eV": 5.73, "onset_above_band_gap_eV": 0.1, "onset_of_direct_absorption_at_10_per_μm_eV": 5.73, "direct_absorption_at_589_nm_per_μm": 0, "efficiency_of_an_ideal_solar_cell_0.5_μm_thick_by_direct_absorption_percent": 0.0}, "structure": {"cell": {"a": 8.493, "c": 5.373}, "sites": [["K", "8h", 0.199, 0.3972, 0], ["Tl", "2a", 0, 0, 0], ["F", "2b", 0, 0, 0.5], ["F", "8h", 0.1034, 0.6919, 0]], "relaxed_in": "r²SCAN", "starting_structure": "a calculated one from the Alexandria database"}, "ground_state": {"method": "r²SCAN", "program": "dft", "energy_above_hull_meV_per_atom": 11, "magnetic_order": "none"}, "notes_on_the_results": {"notes": ["Every transition is moved up by 0.77 eV, which makes the least direct gap 5.73 eV, as in HSE06. The band gap in HSE06 is 5.63 eV, and without phonons nothing is absorbed between the two.", "The transition across r²SCAN's least direct gap, at the zone-boundary point k = (0.5, 0, 0.5), is allowed: its Kane energy 2|p|²/m is 3.48 eV, as a mean over polarisations (0.53 across c and 9.4 along c).", "Up to 13 eV, the mean ε₂, smoothed by 0.1 eV, has peaks of 1.9 at 5.8 eV, 2.9 at 6.4 eV, 2.4 at 8.4 eV and 2.3 at 11.0 eV.", "Spin–orbit coupling, which is left out, narrows the least direct gap by 0.52 eV, and may move the onsets by as much."]}, "run_times": {"this_property": ["HSE06 single point with band energies (10 atoms, 45 k-points, bands at 4 k-points): 15 s on 16 vCPUs (Intel Xeon).", "r²SCAN single point with independent-particle optics (10 atoms, 96 k-points, 48-point k-mesh for the optics, 81 bands, k·p interpolation between the k-points): 33 s on 4 vCPUs (Intel Xeon).", "r²SCAN single point with independent-particle optics (10 atoms, 96 k-points, 1 k-point for the optics, 23 empty bands): 13 s on 4 vCPUs (Intel Xeon).", "Together these used 7.1 vCPU-minutes."]}}